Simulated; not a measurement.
{"formula": "Ag2HgSiO4", "space_group": "Fmm2", "property": "piezoelectric response", "method": {"name": "r²SCAN, from the Berry phases and stresses of strained cells, the Born charges and the vibrations at Γ, at 0 K", "program": "dft", "known_error": "In our tests of r²SCAN on three crystals like wurtzite, d₃₃ was 2 to 20% from the measured one, and a soft crystal's coefficients, or those whose electrons' and atoms' parts largely cancel, can be much further off."}, "notes": ["The values leave out spin–orbit coupling.", "The remaining notes are on the crystal's structure and ground state.", "r²SCAN puts Cu's and Ag's filled d levels too high, so such a compound's gap is typically 0.8 to 1.5 eV too narrow, and can close."], "caution": "Some of these results are doubtful; see the notes after them.", "structure": {"cell": {"a": 6.554, "b": 6.69, "c": 10.486}, "sites": [["Ag", "8b", 0.25, 0.25, 0], ["Hg", "4a", 0, 0, 0.2172], ["Si", "4a", 0, 0, 0.7628], ["O", "8c", 0, 0.1924, 0.6644], ["O", "8d", 0.2049, 0, 0.8502]], "relaxed_in": "r²SCAN", "starting_structure": "a calculated one from the Alexandria database"}, "values": {"largest_longitudinal_e_C_per_m2": null, "largest_longitudinal_d_pC_per_N": null, "largest_shear_d_pC_per_N": null, "size_of_hydrostatic_d_pC_per_N": null, "largest_longitudinal_g_mV_m_per_N": null, "largest_thickness_coupling_k2_percent": null, "largest_shear_thickness_coupling_k2_percent": null, "largest_clamped_film_e31f_C_per_m2": null, "largest_harvesting_figure_GPa": null, "e_C_per_m2": null, "d_pC_per_N": null}, "ground_state": {"method": "r²SCAN", "program": "dft", "energy_above_hull_meV_per_atom": 81, "magnetic_order": "none"}, "notes_on_the_results": {"notes": ["No reliable coefficients were found. The lowest vibration at Γ has a frequency of 14i cm⁻¹, which is within its error of zero, so the calculation can't tell whether the crystal would distort. That vibration's kinetic energy is 61% Ag and 33% Hg.", "Its numbers would have been too unsure to count in any case. In r²SCAN the gap is only 0.09 eV, under our limit of 0.1 eV, below which the response to a field may not be converged.", "The remaining notes are on the crystal's structure and ground state.", "Spin–orbit coupling takes the ground state's density of states at the Fermi level from 0.00 to 0.03 per eV per atom."]}, "run_times": {"this_property": ["r²SCAN DFPT Γ-point phonons, permittivity and Born charges with their ground state (8 atoms, 360 k-points, further k-points of its own for the field's response): 8.4 min on 4 vCPUs (Intel Xeon 6975P-C).", "r²SCAN DFPT Γ-point phonons with their ground state (8 atoms, 1,536 k-points): 70 s on 16 vCPUs (AMD EPYC).", "Together these used 52 vCPU-minutes."]}}